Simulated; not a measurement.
{"film": "Ru", "face": "Ru(10-11)", "precursor": "Ru(Me-amd)2(CO)2", "co_reactants": ["SiH4"], "abbreviations": {"HMe-amd": "N,N'-dimethylacetamidine, C4H10N2", "Me-amd": "N,N'-dimethylacetamidinate, C4H9N2"}, "about": "A calculated cycle of thermal atomic layer deposition (ALD), in growth on one face of the film itself, so it says nothing of nucleation on another material. Its values are calculated, and use a measurement only where they say so. The precursor and the process may never have been tried, and volatility wasn't calculated. * marks an adsorbed species, (g) a gas and (s) a solid. Formulas show which atoms are joined, and no multiple bonds.", "caveat": "In rev-vdW-DF2's tests of this slab with Cl, CO and an adatom, a finer k-mesh than the energies' moved an energy of adsorption by up to 0.02 eV (1.0%), a wider cell (where the site was the same) by 0.008 eV (0.4%), and more held layers by 0.09 eV (4.8%), where the percentages are of those energies' mean size.", "series": ["Thermal ALD on Ru(10-11) with SiH4, in which the metal's precursor changes", "Thermal ALD on Ru(10-11) from Ru(Me-amd)2(CO)2, in which the co-reactant changes", "Thermal ALD from Ru(Me-amd)2(CO)2 and SiH4, in which the film or its face changes"], "conditions": "Ru(Me-amd)2(CO)2 at 10 Pa for 2 s, then SiH4 at 100 Pa for 10 s, each followed by 5 s in vacuum.", "method": {"slab": "The slab was cut from the crystal at rev-vdW-DF2's lattice (a = 2.711, c = 4.276 Å), and is 6.5 Å thick, with its lowest 50% of atoms held. In rev-vdW-DF2 its surface energy is 10% above that of the lowest face that was tried, (0001).", "dft": "Plane-wave PAW DFT in our DFT code. Each adsorbed fragment and each step was calculated alone on a slab about 11 to 14 Å wide. Learned potentials proposed poses and paths, and rev-vdW-DF2 gave the structures and the adsorbates' harmonic vibrations. r²SCAN+rVV10, optB88-vdW and RPBE are single points on those. optB88-vdW is close kin to rev-vdW-DF2, so their agreement shows little. RPBE has no dispersion, and can leave a molecule unbound on those structures, which acts as a false barrier to its landing, so its kinetics means little for bulky precursors.", "network": "The steps were listed by rule: the loss of each ligand, the scissions of small fragments, chosen transfers of H and of ligands, and the ways to volatile products. A step outside that list may be faster. A metal complex or silane that any of our cycles doses is taken only in the pose in which it lands, even where a step makes it on the face. Some have a form that is lower by 0.2 to about 2 eV, so such a step can be far too slow. A larger ligand breaks down only by the one or two routes that a rough search with the learned potential PET-MAD found easiest, and takes H in one order. That choice matters: for one Ru precursor, adding other cycles' carbon fragments cut the growth 7 to 600 times, and the precursor's own deposition thousands of times.", "rates": "Harmonic transition-state theory, on the adsorbates' own modes less a saddle's lowest, with those under 50 cm⁻¹ raised to that, and ideal gases with their full entropy. There's no tunnelling, and equivalent paths count once. Diffusion and a molecule's landing in its adsorbed state are assumed to have no barrier. An atom joins or leaves a solid, with no barrier, as a bare adatom. On a flat face a lone one usually lies well above the solid, so the last ligand may leave more easily at a real step or island. A metal atom can also do so with one of the face's O, as at a kink, and in a further run with one halogen. Either can give etching, which may or may not be real. Where DFT's layers of a compound film's own elements, or of Al or Zn, gather into islands, atoms also pass straight between those and the solids, which can speed etching as well as growth, though a step's values are a lone adatom's. Other atoms first have to leave theirs.", "simulation": "Our own mean-field rate equations, with 15 sites a nm² and nothing fitted to measurements, ran from the clean face for up to 100 cycles. Residues can go on building up for thousands, so even a growth that isn't marked as still changing may later fall, or stop. By-products never return, one with a metal, Si or B but no C or H leaves no faster than its vapour pressure in that functional allows (where it isn't also a reactant, and the calculated solids and 100 Pa of O2 can make it up; RPBE's is often many powers of ten above the others', and can give false etching), and the face keeps its structure. In a cycle, residues stay on top and block the face, and a solid that their chemical potentials favour is only noted. The precursor was also run by itself, on the steps that all its cycles on this face share, and once more with its metal's carbides, nitrides, oxides and phosphides free to grow and one atomic layer of the film within reach. Any carbon of its own can also become graphite, with no barrier, in a third such run, and in no other. In those three its own O, and its N except on a nitride, are crowded as its other fragments are. No other solid has a surface of its own, so the model can miss the growth of an oxide that ends a real window. The cycles ended sooner only where they repeated exactly, or were very slow to integrate. Any others are marked as still changing if their deposit varied by over 5% plus 0.005 atoms a nm² in the last 30, unless they swing. A swing's mean can depend on the time steps. Si or B that nothing takes up stays adsorbed, so its dose limits itself by assumption. Bare foreign adatoms that are under 1e-20 a site name no solid, unless the face also holds islands of them, or bare carbon chains.", "crowding": "A fragment's binding weakens as in DFT's layers of it, or of one with the same two or more atoms other than H, and steeply beyond the densest, which a small cell can make too sharp for a large ligand. Any other, and NH3, is raised by the layer's spreading pressure times its van der Waals footprint, and if it's volatile by at most its binding. Any attraction in DFT's layers is left out, unless single atoms gather into islands. A gas with a calculated vapour pressure counts as volatile above 1e-4 Pa, a sharp switch that can itself start or stop the growth. Only this cycle's own layers lend their curves, so another cycle on this face may crowd the same fragment differently. A molecule that may lie on top of the layer takes almost no room, so one that evaporates slowly can pile up past a layer. A metal complex's saddle is raised as its reactants are, and any other by the mean of its two sides. There are no hydrogen bonds between unlike species, so NH3 and H2O are hindered too much. In 5678 of our rev-vdW-DF2 calculations of a fragment or a saddle in a layer of another, made after this rule was chosen, the mean rise was 0.52 eV, and 0.80 eV by this rule, whose mean error was 0.50 eV (77% of the rises' mean size). 40% of those layers were of O, CO, Cl or F, and 75% on pure metals. A full layer can jam, since a step's products need their whole size in it, which can give a false lack of growth. Growth can be very sensitive to those sizes: making one residue 7% smaller cut one cycle's a hundredfold, and giving fragments that differ only in H their own sizes, in place of one, moved some onsets by over 200 K, in several functionals alike. The model also assumes that H crowds only H, that bare metal atoms crowd only each other, that a co-reactant's own O, N, halogen, Si, B, Al or Zn species crowd only each other (but for O beside a halide or oxide precursor), and that all the rest crowd each other. In DFT's layers those groups do crowd each other. The assumption stands in for a real layer's defects and for reactions on top of it, so the groups' amounts can add up to more than a real face holds. One further run has a single group. Where a layer was calculated in two cells, and its lone fragment binds more strongly in the wider one than in the narrower, that gain is left out, as is any smaller repulsion."}, "checks_against_measurements": ["This model missed our pass mark against published processes (70% of each outcome right, and temperatures within 50 K, better than guessing their median and 75% in order). So did an earlier version, whose cases guided its changes. It ran at its own doses, on flat faces, and is fitted to no case, but wasn't built blind to any. Growth counted, self-limited or not, at any temperature that the paper tried, unless one foreign solid stayed favoured. The figures are rev-vdW-DF2's. Its new cases are too few for a pass. Of 6 processes that grew the metal, it grew it in 3, but all of those are just old cases with one more dose. In 6 that grew an oxide or a nitride, it grew no metal, but nothing else either. For 7 precursors, its temperatures of decomposition were a mean 219 K from the published ones (42% of the absolute temperature; +162 K with its sign), or 120 K (23%; +40 K) if their carbon can become graphite, against 85 K for guessing their median. Many of the published ones are only upper bounds, and one is disputed. On the old cases, which are no test of the changes, it grew the metal in 19 of the 24 that did (RPBE in 4, and rev-vdW-DF2 in 2 if every adsorbate crowds every other), and wrongly in 3 of the 11 that didn't. It was off by 78 K (16%; +58 K) in 18 lowest reported temperatures of growth, against 47 K for guessing, and by 267 K (50%; +255 K) in 8 of decomposition, or 126 K (24%; +37 K) with graphite, against 86 K. Temperatures outside 50 to 650 °C count as those ends, and without graphite 9 of the 15 precursors didn't decompose below 650 °C. Most of the processes that grew the metal burn the ligands of Ru, Rh or Ir, and none confirms the model's growth from a chloride, or of a silicide or an aluminide.", "The model also missed our pass mark on published processes for Co, Cu, Ni, Pt, W and four nitrides, with no silicide or aluminide among them. They were listed beforehand, but the model was then changed after runs on closely related cycles, and a few weren't calculated. In rev-vdW-DF2 it grew the metal in 13 of 15 that did (7 if every adsorbate crowds every other, and 4 in RPBE), though two of those were only a Cu precursor's own decomposition. The count stayed at 13 until more of nitrogen's steps were added, which made it 14, but that came after these results had been seen, so the gain is no test. It grew the metal in just 2 of 12 more that had been set aside as poorer tests. It grew a conducting nitride in 2 of 10 that did, and only from 450 °C. Of 28 that gave an oxide, another nitride or nothing, it wrongly grew the conductor in 11 (4 with that crowding), and nothing in 14. With O₂ or O₃ as the only co-reactant, all 12 processes of Co, Cu, Ni and W really gave oxides, but it gave the metal in 7. It was off by a mean 122 K (23% of the absolute temperature; +89 K with its sign) in 11 lowest reported temperatures of growth, most of all on the nitrides, against 79 K for guessing their median. In 11 temperatures of decomposition, many only bounds and none on Cu or Ni, it was off by 264 K (51%; +264 K), or 135 K (26%; +84 K) with graphite, against 66 K. Those figures count as 650 °C the 2 that didn't grow below that, and the 7 that didn't decompose (1 with graphite).", "Against the tabulated enthalpies of 26 whole reactions of 12 precursors (halides, carbonyls and RuO₄), for each molecule of precursor, the mean absolute error was 1.57 eV (47% of the mean size) in rev-vdW-DF2, 1.59 (47%) in r²SCAN+rVV10, 1.94 (57%) in optB88-vdW and 1.76 (52%) in RPBE. Every one was too far uphill in every method, so the methods' spread doesn't show this error. VASP repeated three of them in all but RPBE, and was a further 0.05 to 0.36 eV uphill (2% to 13% of the error). In rev-vdW-DF2, 93 differences between them of over 0.3 eV (5.1 on average) were 15% off, and 95% had the right sign. So rev-vdW-DF2 missed our pass mark (0.5 eV and 15%). For 3 that burn two precursors' ligands, the mean absolute error was 5.53 eV (8.9% of the mean size) in rev-vdW-DF2, 4.46 (7.1%) in r²SCAN+rVV10, 5.67 (9.1%) in optB88-vdW and 4.88 (7.8%) in RPBE. So rev-vdW-DF2 missed our pass mark (the same).", "Against 15 barriers of small molecules on Ru, Rh, Ir and NiAl, derived from measurements (three are those of functionals that match molecular beams, one of them RPBE), the mean absolute error was 0.41 eV (46% of the mean size) in rev-vdW-DF2, 0.50 (55%) in r²SCAN+rVV10, 0.35 (39%) in optB88-vdW and 0.16 (18%) in RPBE. On average rev-vdW-DF2 put the 7 from the gas 0.56 eV (77%) too low, the 5 splittings on the surface 0.29 eV (31%) too low and the 3 recombinations 0.28 eV (22%) too high. In rev-vdW-DF2, 29 differences between them of over 0.2 eV (0.87 on average) were 58% off, and 86% had the right sign. So rev-vdW-DF2 missed our pass mark (0.2 eV and 25%, with differences under 50% off and 85% right in sign). RPBE met it. Trends between faces are barely tested. No measured case had a halogen, a precursor or a large ligand, or was on Mo or a silicide.", "Against 9 binding energies of H, O and small molecules on Ru, Rh and Ir, derived from measurements, the mean absolute error was 0.33 eV (29% of the mean size) in rev-vdW-DF2, 0.49 (43%) in r²SCAN+rVV10, 0.33 (29%) in optB88-vdW and 0.29 (25%) in RPBE. In rev-vdW-DF2, all of them were too strong. RPBE's error is mostly that of NH₃ and two alkanes, which it binds too weakly or not at all. In rev-vdW-DF2, 7 differences between them of over 0.2 eV (0.61 on average) were 25% off, and 100% had the right sign. So rev-vdW-DF2 missed our pass mark (0.2 eV and 25%, with differences under 50% off and 85% right in sign). Trends between faces are barely tested. No measured case had a halogen, a precursor or a large ligand, or was on Mo or a compound."], "this_network": {"fragments": 97, "steps": {"with a saddle": 144, "with no saddle on their lowest proposed path": 7, "with an estimated top": 3}, "layers": 20}, "how_steps_are_given": "Each functional's list is the reaction energy and the barrier (electronic, in eV), and log10 of the rate constant per second at 200, 300 and 400 °C. All are for the bare face, and count from reactants that lie apart, so crowding changes them. A rate is the constant times each reactant's coverage, and a landing's is for one site at its dose's pressure. The bonds and the prefactor are rev-vdW-DF2's, and the prefactor goes with the electronic barrier at 300 °C. The lists of fastest steps rank only scissions, chosen transfers and desorption, and not additions or most other reverse steps, which may be faster.", "cycle": {"simulation": "rev-vdW-DF2's at 400 °C", "outcome": "no growth of Ru, with solid Si favoured", "route": "A closed route for one unit of film, which doesn't run at any useful rate. It's pieced together from the commonest steps in any of that simulation's cycles, with a preference for taking up a co-reactant and for ordinary by-products.", "net": {"reaction": "Ru(Me-amd)2(CO)2(g) + 3/2 SiH4(g) → Ru(s) + 3/2 SiH3N(C(CH3)(NCH3))(CH3)(g) + 1/2 C2H6(g) + CH2NH(g) + 2 CO(g)", "electronic energy, and free energy at 200, 300 and 400 °C with each gas at 1 bar, in eV": {"rev-vdW-DF2": [1.52, -0.42, -0.81, -1.2], "r²SCAN+rVV10": [1.61, -0.33, -0.72, -1.11], "optB88-vdW": [1.55, -0.39, -0.78, -1.17], "RPBE": [0.97, -0.97, -1.37, -1.75]}, "agreement": "The functionals agree on the sign at 300 °C, where they differ by up to 0.65 eV, or 71% of its mean size.", "by_other_methods": {"about": "Enthalpy at 298 K, partly from measurement. The gases and the solid's free atoms are in each method, in Gaussians, with rev-vdW-DF2's vibrations. The atoms condense by their elements' measured enthalpies of sublimation (CRC Handbook, 2000), and a compound forms from its elements in rev-vdW-DF2. It has no spin–orbit coupling, whose lowering of a heavy atom would put deposition further downhill. No rate or simulation uses it. Against the tabulated enthalpies of 12 reductions of gaseous halides and oxides by H₂, the mean absolute error was 0.46 eV (20% of the mean size) in ωB97M-V, 0.55 (23%) in ωB97M(2) and 0.35 (15%) in CCSD(T). So ωB97M-V missed our pass mark (0.5 eV and 15%). On the 26 reactions by which the slabs' methods were checked, the mean absolute error was 0.72 eV (21% of the mean size) in ωB97M-V, 0.85 (25%) in ωB97M(2) and 0.32 (9.4%) in CCSD(T). On the 3 that burn ligands, the mean absolute error was 1.68 eV (2.7% of the mean size) in ωB97M-V, 1.68 (2.7%) in ωB97M(2) and 0.32 (2.1%) in CCSD(T) (on the 1 that gave a value). No scored case had Rh or Ir.", "enthalpy_at_25_°C_eV": {"CCSD(T)": 0.61, "ωB97M-V": 0.07, "ωB97M(2)": 0.93}}}, "doses": [{"dose": "Ru(Me-amd)2(CO)2", "sum": "Ru(Me-amd)2(CO)2(g) + 3 CHC* + 3/2 Si* → Ru(s) + 3/2 SiH3N(C(CH3)(NCH3))(CH3)(g) + CH2NH(g) + 2 CO(g) + 7/2 C2*", "steps": [{"step": "Ru(Me-amd)2(CO)2(g) → Ru(Me-amd)2(CO)2*", "rev-vdW-DF2": [-5.37, 0.0, 3.6, 3.6, 3.6], "r²SCAN+rVV10": [-6.16, 0.0, 3.6, 3.6, 3.6], "optB88-vdW": [-5.21, 0.0, 3.6, 3.6, 3.6], "RPBE": [-1.3, 0.0, 3.6, 3.5, 1.8]}, {"step": "Ru(Me-amd)2(CO)2* → Ru(Me-amd)2(CO)* + CO*", "note": "Its lowest proposed path had no saddle. Any further barrier is the height of a pose on that path over the lowest one.", "rev-vdW-DF2": [-0.94, 0.0, 13.0, 13.1, 13.1], "r²SCAN+rVV10": [-0.96, 0.0, 13.0, 13.1, 13.1], "optB88-vdW": [-0.87, 0.0, 13.0, 13.1, 13.1], "RPBE": [-1.05, 0.0, 13.0, 13.1, 13.1], "log10_prefactor": 13.1}, {"step": "Ru(Me-amd)2(CO)* → Ru(Me-amd)2* + CO*", "times": "1/2", "rev-vdW-DF2": [-0.59, 0.25, 10.6, 11.1, 11.4], "r²SCAN+rVV10": [-0.57, 0.25, 10.6, 11.1, 11.4], "optB88-vdW": [-0.44, 0.26, 10.6, 11.0, 11.4], "RPBE": [-0.38, 0.22, 10.9, 11.3, 11.6], "log10_prefactor": 13.3}, {"step": "Ru(Me-amd)2(CO)* → Ru(Me-amd)(CO)* + Me-amd*", "times": "1/2", "rev-vdW-DF2": [-0.58, 0.61, 7.5, 8.6, 9.5], "r²SCAN+rVV10": [-0.67, 0.63, 7.2, 8.4, 9.3], "optB88-vdW": [-0.41, 0.55, 8.1, 9.2, 9.9], "RPBE": [-0.35, 0.41, 9.7, 10.4, 11.0], "log10_prefactor": 14.0}, {"step": "Ru(Me-amd)2* → Ru(CH3NC(CH3)NCH2)(Me-amd)* + H*", "times": "1/2", "rev-vdW-DF2": [-0.36, 0.68, 7.2, 8.2, 9.0], "r²SCAN+rVV10": [-0.44, 0.68, 7.2, 8.2, 9.0], "optB88-vdW": [-0.24, 0.75, 6.5, 7.6, 8.5], "RPBE": [-0.21, 0.77, 6.2, 7.4, 8.3], "log10_prefactor": 14.2}, {"step": "Ru(CH3NC(CH3)NCH2)(Me-amd)* → Ru(Me-amd)* + CH3NC(CH3)NCH2*", "times": "1/2", "rev-vdW-DF2": [0.07, 1.18, 2.1, 4.3, 5.9], "r²SCAN+rVV10": [0.06, 1.28, 1.1, 3.5, 5.2], "optB88-vdW": [0.03, 1.09, 3.1, 5.1, 6.6], "RPBE": [-0.27, 0.91, 5.0, 6.8, 8.0], "log10_prefactor": 14.7}, {"step": "Ru(Me-amd)(CO)* → Ru(CO)* + Me-amd*", "times": "1/2", "rev-vdW-DF2": [-0.22, 0.49, 9.4, 10.4, 11.0], "r²SCAN+rVV10": [-0.22, 0.52, 9.2, 10.1, 10.8], "optB88-vdW": [-0.24, 0.38, 10.6, 11.3, 11.8], "RPBE": [-0.49, 0.08, 13.0, 13.1, 13.1], "log10_prefactor": 14.7}, {"step": "Ru(Me-amd)* → Ru* + Me-amd*", "times": "1/2", "rev-vdW-DF2": [-0.34, 0.44, 9.1, 9.9, 10.5], "r²SCAN+rVV10": [0.54, 8.1, 9.1, 9.8], "optB88-vdW": [-0.35, 0.33, 10.3, 11.0, 11.4], "RPBE": [-0.46, 0.0, 13.0, 13.1, 13.1], "log10_prefactor": 13.8}, {"step": "CH3NC(CH3)NCH2* → CH3NC(CH3)NCH* + H*", "times": "1/2", "rev-vdW-DF2": [-0.56, 0.24, 11.1, 11.4, 11.7], "r²SCAN+rVV10": [-0.62, 0.26, 11.0, 11.3, 11.6], "optB88-vdW": [-0.52, 0.27, 10.8, 11.2, 11.5], "RPBE": [-0.54, 0.25, 11.1, 11.4, 11.6], "log10_prefactor": 13.6}, {"step": "Me-amd* + Si* → SiN(C(CH3)(NCH3))(CH3)*", "times": "3/2", "rev-vdW-DF2": [0.38, 1.1, 1.8, 3.8, 5.3], "r²SCAN+rVV10": [0.43, 1.22, 0.5, 2.8, 4.4], "optB88-vdW": [0.38, 1.01, 2.7, 4.6, 6.0], "RPBE": [0.37, 0.79, 5.0, 6.5, 7.6], "log10_prefactor": 13.5}, {"step": "SiN(C(CH3)(NCH3))(CH3)* → cyclo[C(CH3)N(CH3)SiN(CH3)]*", "times": "3/2", "rev-vdW-DF2": [0.69, 0.86, 4.1, 5.7, 6.8], "r²SCAN+rVV10": [0.78, 0.96, 3.1, 4.8, 6.1], "optB88-vdW": [0.68, 0.86, 4.1, 5.6, 6.8], "RPBE": [0.66, 0.82, 4.5, 6.0, 7.1], "log10_prefactor": 13.2}, {"step": "cyclo[C(CH3)N(CH3)SiN(CH3)]* → [CH3][N]1[Si]2[N]([CH3])[C]12[CH3]*", "times": "3/2", "note": "In DFT further bonds parted beyond its top.", "rev-vdW-DF2": [0.0, 0.17, 11.4, 11.7, 11.9], "r²SCAN+rVV10": [0.0, 0.18, 11.3, 11.6, 11.8], "optB88-vdW": [0.0, 0.18, 11.2, 11.6, 11.8], "RPBE": [0.0, 0.16, 11.5, 11.8, 12.0], "log10_prefactor": 13.2}, {"step": "CH3NC(CH3)NCH* → CH3CNCH3* + HCN*", "times": "1/2", "rev-vdW-DF2": [-0.47, 0.59, 6.9, 7.9, 8.6], "r²SCAN+rVV10": [-0.55, 0.57, 7.1, 8.1, 8.7], "optB88-vdW": [-0.42, 0.65, 6.3, 7.3, 8.1], "RPBE": [-0.24, 0.83, 4.3, 5.7, 6.8], "log10_prefactor": 13.1}, {"step": "CH3CNCH3* → CH3NCCH2* + H*", "times": "1/2", "rev-vdW-DF2": [-0.29, 0.42, 9.5, 10.1, 10.5], "r²SCAN+rVV10": [-0.4, 0.39, 9.9, 10.4, 10.8], "optB88-vdW": [-0.2, 0.51, 8.6, 9.3, 9.9], "RPBE": [-0.13, 0.53, 8.4, 9.2, 9.7], "log10_prefactor": 13.8}, {"step": "CH3NCCH2* → CH3NCCH* + H*", "times": "1/2", "rev-vdW-DF2": [-0.29, 0.45, 9.8, 10.4, 10.8], "r²SCAN+rVV10": [-0.4, 0.45, 9.8, 10.4, 10.8], "optB88-vdW": [-0.14, 0.56, 8.6, 9.4, 10.0], "RPBE": [-0.2, 0.51, 9.2, 9.9, 10.4], "log10_prefactor": 14.4}, {"step": "CH3NCCH* → CH2NCCH* + H*", "times": "1/2", "rev-vdW-DF2": [-0.01, 0.74, 6.0, 7.1, 8.0], "r²SCAN+rVV10": [-0.06, 0.73, 6.1, 7.2, 8.0], "optB88-vdW": [0.05, 0.8, 5.4, 6.6, 7.5], "RPBE": [0.15, 0.87, 4.6, 6.0, 7.0], "log10_prefactor": 13.6}, {"step": "CH2NCCH* → CHCNCH* + H*", "times": "1/2", "rev-vdW-DF2": [0.11, 0.74, 7.0, 8.1, 8.9], "r²SCAN+rVV10": [0.0, 0.72, 7.2, 8.3, 9.1], "optB88-vdW": [0.18, 0.77, 6.6, 7.8, 8.6], "RPBE": [0.17, 0.72, 7.1, 8.2, 9.0], "log10_prefactor": 14.6}, {"step": "CHCNCH* → CHNC* + CH*", "times": "1/2", "rev-vdW-DF2": [-0.91, 0.69, 6.1, 7.4, 8.2], "r²SCAN+rVV10": [-1.01, 0.7, 6.0, 7.3, 8.2], "optB88-vdW": [-0.78, 0.78, 5.2, 6.6, 7.6], "RPBE": [-0.79, 0.66, 6.4, 7.6, 8.5], "log10_prefactor": 13.4}, {"step": "CHNC* → CN* + CH*", "times": "1/2", "rev-vdW-DF2": [-1.52, 0.33, 9.9, 10.5, 10.9], "r²SCAN+rVV10": [-1.68, 0.32, 10.0, 10.6, 11.0], "optB88-vdW": [-1.51, 0.32, 10.0, 10.6, 11.0], "RPBE": [-1.55, 0.3, 10.3, 10.8, 11.2], "log10_prefactor": 13.4}, {"step": "Ru(CO)* → Ru* + CO*", "times": "1/2", "rev-vdW-DF2": [-0.08, 0.18, 10.7, 11.1, 11.4], "r²SCAN+rVV10": [-0.01, 0.2, 10.5, 10.9, 11.2], "optB88-vdW": [-0.09, 0.08, 11.8, 12.0, 12.1], "RPBE": [-0.09, 0.04, 12.2, 12.3, 12.4], "log10_prefactor": 12.7}, {"step": "HCN* → CN* + H*", "times": "1/2", "rev-vdW-DF2": [-0.34, 0.5, 8.9, 9.7, 10.2], "r²SCAN+rVV10": [-0.49, 0.43, 9.7, 10.3, 10.8], "optB88-vdW": [-0.28, 0.56, 8.3, 9.2, 9.8], "RPBE": [-0.34, 0.5, 8.9, 9.7, 10.2], "log10_prefactor": 14.1}, {"step": "CO* → CO(g)", "times": "2", "rev-vdW-DF2": [2.19, 2.19, -6.9, -2.9, -0.2], "r²SCAN+rVV10": [2.37, 2.37, -8.8, -4.5, -1.5], "optB88-vdW": [2.07, 2.07, -5.6, -1.8, 0.7], "RPBE": [1.63, 1.63, -0.9, 2.0, 4.0], "log10_prefactor": 16.3}, {"step": "CH* → C* + H*", "times": "1/2", "rev-vdW-DF2": [-0.12, 0.9, 5.1, 6.6, 7.6], "r²SCAN+rVV10": [-0.23, 0.88, 5.3, 6.8, 7.8], "optB88-vdW": [-0.03, 1.01, 4.0, 5.7, 6.8], "RPBE": [-0.03, 0.97, 4.4, 6.0, 7.1], "log10_prefactor": 14.5}, {"step": "CH* + C* → CHC*", "times": "1/2", "rev-vdW-DF2": [1.05, 1.58, -3.8, -0.8, 1.3], "r²SCAN+rVV10": [1.2, 1.72, -5.2, -2.0, 0.2], "optB88-vdW": [0.97, 1.55, -3.5, -0.6, 1.4], "RPBE": [0.96, 1.52, -3.1, -0.3, 1.7], "log10_prefactor": 13.1}, {"step": "CHC* → C2* + H*", "times": "7/2", "rev-vdW-DF2": [0.4, 1.44, -0.4, 2.0, 3.7], "r²SCAN+rVV10": [1.44, -0.4, 2.0, 3.7], "optB88-vdW": [0.47, 1.51, -1.2, 1.3, 3.1], "RPBE": [0.49, 1.49, -1.0, 1.5, 3.3], "log10_prefactor": 14.6}, {"step": "[CH3][N]1[Si]2[N]([CH3])[C]12[CH3]* + 3 H* → SiH3N(C(CH3)(NCH3))(CH3)(g)", "times": "3/2", "note": "No minimum was found for SiH3N(C(CH3)(NCH3))(CH3)*, whose pieces stand for it.", "rev-vdW-DF2": [5.29, 5.29, -36.2, -26.2, -19.1], "r²SCAN+rVV10": [5.96, 5.96, -43.3, -32.0, -24.1], "optB88-vdW": [4.86, 4.86, -31.6, -22.4, -15.9], "RPBE": [2.95, 2.95, -11.3, -5.6, -1.6], "log10_prefactor": 20.4}, {"step": "CN* + H* → CNH*", "rev-vdW-DF2": [0.28, 1.04, 2.3, 4.2, 5.6], "r²SCAN+rVV10": [0.38, 1.13, 1.3, 3.4, 4.9], "optB88-vdW": [0.28, 1.05, 2.1, 4.1, 5.5], "RPBE": [0.28, 1.03, 2.4, 4.3, 5.7], "log10_prefactor": 13.4}, {"step": "CNH* + H* → CHNH*", "rev-vdW-DF2": [0.08, 0.81, 4.4, 5.9, 7.0], "r²SCAN+rVV10": [0.2, 0.88, 3.7, 5.3, 6.5], "optB88-vdW": [-0.04, 0.79, 4.6, 6.1, 7.2], "RPBE": [0.02, 0.8, 4.5, 6.0, 7.0], "log10_prefactor": 13.0}, {"step": "CHNH* + H* → CH2NH*", "rev-vdW-DF2": [0.53, 0.64, 6.0, 7.3, 8.1], "r²SCAN+rVV10": [0.57, 0.68, 5.6, 6.9, 7.9], "optB88-vdW": [0.5, 0.64, 6.0, 7.3, 8.1], "RPBE": [0.49, 0.63, 6.2, 7.4, 8.2], "log10_prefactor": 12.9}, {"step": "CH2NH* → CH2NH(g)", "rev-vdW-DF2": [2.44, 2.44, -7.9, -3.4, -0.3], "r²SCAN+rVV10": [2.7, 2.7, -10.7, -5.7, -2.2], "optB88-vdW": [2.31, 2.31, -6.5, -2.3, 0.7], "RPBE": [1.46, 1.46, 2.5, 5.2, 7.0], "log10_prefactor": 18.0}, {"step": "Ru* → Ru(s)", "reaction_energy_eV": {"rev-vdW-DF2": -0.82, "r²SCAN+rVV10": -0.86, "optB88-vdW": -0.75, "RPBE": -0.7}}]}, {"dose": "SiH4", "sum": "3/2 SiH4(g) + 7/2 C2* → 1/2 C2H6(g) + 3 CHC* + 3/2 Si*", "steps": [{"step": "SiH4(g) → SiH4*", "times": "3/2", "rev-vdW-DF2": [-2.22, 0.0, 5.2, 5.1, 5.1], "r²SCAN+rVV10": [-2.57, 0.0, 5.2, 5.1, 5.1], "optB88-vdW": [-2.09, 0.0, 5.2, 5.1, 5.1], "RPBE": [-1.6, 0.0, 5.2, 5.1, 5.1]}, {"step": "SiH4* → SiH* + 3 H*, with no saddle by assumption", "times": "3/2", "note": "Many starts of SiH4* fell apart as they relaxed on the learned potential PET-MAD, so the simulation lets it split and rejoin with no saddle, beside any path that has one. DFT didn't test that.", "reaction_energy_eV": {"rev-vdW-DF2": -2.19, "r²SCAN+rVV10": -2.43, "optB88-vdW": -1.97, "RPBE": -1.95}}, {"step": "SiH* → Si* + H*", "times": "3/2", "rev-vdW-DF2": [-0.35, 0.51, 8.1, 9.0, 9.6], "r²SCAN+rVV10": [-0.42, 0.5, 8.1, 9.0, 9.6], "optB88-vdW": [-0.27, 0.54, 7.7, 8.7, 9.3], "RPBE": [-0.23, 0.57, 7.4, 8.4, 9.1], "log10_prefactor": 13.4}, {"step": "C2* + H* → CHC*", "times": "7/2", "rev-vdW-DF2": [-0.4, 1.03, 2.8, 4.6, 6.0], "r²SCAN+rVV10": [1.13, 1.7, 3.8, 5.3], "optB88-vdW": [-0.47, 1.04, 2.6, 4.5, 5.9], "RPBE": [-0.49, 1.01, 3.0, 4.9, 6.2], "log10_prefactor": 13.7}, {"step": "CHC* + H* → CH2C*", "times": "1/2", "rev-vdW-DF2": [0.7, 5.6, 6.9, 7.8], "r²SCAN+rVV10": [0.41, 0.78, 4.7, 6.2, 7.2], "optB88-vdW": [0.2, 0.66, 6.0, 7.2, 8.1], "RPBE": [0.21, 0.67, 5.9, 7.2, 8.1], "log10_prefactor": 13.0}, {"step": "CH2C* + H* → CH3C*", "times": "1/2", "rev-vdW-DF2": [-0.04, 0.57, 6.8, 7.9, 8.7], "r²SCAN+rVV10": [0.03, 0.63, 6.1, 7.4, 8.2], "optB88-vdW": [-0.12, 0.55, 7.0, 8.1, 8.9], "RPBE": [-0.21, 0.51, 7.4, 8.4, 9.1], "log10_prefactor": 12.9}, {"step": "CH3C* + H* → CH3CH*", "times": "1/2", "rev-vdW-DF2": [0.93, 0.99, 2.1, 4.0, 5.3], "r²SCAN+rVV10": [1.03, 1.08, 1.1, 3.2, 4.7], "optB88-vdW": [0.88, 0.95, 2.5, 4.3, 5.6], "RPBE": [0.8, 0.87, 3.4, 5.1, 6.2], "log10_prefactor": 12.7}, {"step": "CH3CH* + H* → C2H5*", "times": "1/2", "rev-vdW-DF2": [0.51, 0.77, 4.6, 6.1, 7.1], "r²SCAN+rVV10": [0.56, 0.83, 3.9, 5.5, 6.7], "optB88-vdW": [0.43, 0.75, 4.8, 6.2, 7.3], "RPBE": [0.5, 0.78, 4.5, 6.0, 7.0], "log10_prefactor": 12.8}, {"step": "C2H5* + H* → C2H6*", "times": "1/2", "rev-vdW-DF2": [0.51, 1.01, 2.3, 4.3, 5.7], "r²SCAN+rVV10": [0.65, 1.15, 0.9, 3.1, 4.7], "optB88-vdW": [0.9, 3.5, 5.2, 6.5], "RPBE": [0.14, 0.86, 3.9, 5.6, 6.8], "log10_prefactor": 13.2}, {"step": "C2H6* → C2H6(g)", "times": "1/2", "rev-vdW-DF2": [0.36, 0.36, 11.0, 11.5, 11.9], "r²SCAN+rVV10": [0.48, 0.48, 9.6, 10.4, 10.9], "optB88-vdW": [0.4, 0.4, 10.5, 11.2, 11.6], "RPBE": [-0.22, 0.0, 13.0, 13.1, 13.1], "log10_prefactor": 14.7}]}]}, "competing_reactions": {"fastest_steps_of_each_reactant_and_ligand": {"Ru(Me-amd)2(CO)2*": [{"step": "Ru(Me-amd)2(CO)2* → Ru(Me-amd)2(CO)* + CO*", "values": "as above"}, {"step": "Ru(Me-amd)2(CO)2* → Ru(CH3NC(CH2)NCH3)(Me-amd)(CO)2* + H*", "rev-vdW-DF2": [-0.53, 11.3, 11.6, 11.9], "r²SCAN+rVV10": [-0.73, 0.27, 11.7, 12.0, 12.2], "optB88-vdW": [-0.32, 0.41, 10.2, 10.7, 11.1], "RPBE": [-0.1, 0.39, 10.4, 10.9, 11.3], "log10_prefactor": 14.4}, {"step": "Ru(Me-amd)2(CO)2* → Ru(Me-amd)(CO)2* + Me-amd*", "rev-vdW-DF2": [-1.23, 0.22, 11.0, 11.4, 11.7], "r²SCAN+rVV10": [-1.27, 0.21, 11.2, 11.5, 11.8], "optB88-vdW": [-1.12, 0.23, 11.0, 11.4, 11.7], "RPBE": [-1.43, 0.18, 11.5, 11.8, 12.0], "log10_prefactor": 13.4}, {"step": "Ru(Me-amd)2(CO)2* → Ru(Me-amd)2(CO)2(g)", "rev-vdW-DF2": [5.37, 5.37, -32.7, -22.6, -15.6], "r²SCAN+rVV10": [6.16, 6.16, -41.1, -29.6, -21.5], "optB88-vdW": [5.21, 5.21, -31.0, -21.2, -14.4], "RPBE": [1.3, 1.3, 10.7, 13.1, 13.1], "log10_prefactor": 24.6}], "SiH4*": [{"step": "SiH4* → SiH3* + H*", "note": "Its lowest proposed path had no saddle. Any further barrier is the height of a pose on that path over the lowest one. In DFT further bonds parted beyond its top.", "rev-vdW-DF2": [-1.04, 0.0, 13.0, 13.1, 13.1], "r²SCAN+rVV10": [-1.18, 0.0, 13.0, 13.1, 13.1], "optB88-vdW": [-0.92, 0.0, 13.0, 13.1, 13.1], "RPBE": [-0.9, 0.0, 13.0, 13.1, 13.1], "log10_prefactor": 13.1}, {"step": "SiH4* → SiH* + 3 H*, with no saddle by assumption", "values": "as above"}, {"step": "SiH4* → SiH4(g)", "rev-vdW-DF2": [2.22, 2.22, -9.1, -5.0, -2.2], "r²SCAN+rVV10": [2.57, 2.57, -12.8, -8.1, -4.8], "optB88-vdW": [2.09, 2.09, -7.7, -3.8, -1.2], "RPBE": [1.6, 1.6, -2.5, 0.4, 2.5], "log10_prefactor": 14.5}], "Me-amd*": [{"step": "Me-amd* → CH3NC(CH2)NCH3* + H*", "rev-vdW-DF2": [-0.18, 0.63, 7.6, 8.5, 9.1], "r²SCAN+rVV10": [-0.24, 0.64, 7.5, 8.4, 9.1], "optB88-vdW": [-0.06, 0.76, 6.3, 7.4, 8.2], "RPBE": [0.03, 0.82, 5.6, 6.9, 7.8], "log10_prefactor": 14.1}, {"step": "Me-amd* → CH3NC(CH3)NCH2* + H*", "rev-vdW-DF2": [-0.33, 0.66, 7.1, 8.1, 8.8], "r²SCAN+rVV10": [-0.37, 0.66, 7.1, 8.1, 8.8], "optB88-vdW": [-0.25, 0.76, 6.0, 7.2, 8.1], "RPBE": [-0.38, 0.79, 5.7, 6.9, 7.8], "log10_prefactor": 13.9}], "CO*": [{"step": "CO* → C* + O*", "rev-vdW-DF2": [-0.78, 1.51, -3.3, -0.5, 1.4], "r²SCAN+rVV10": [-0.95, 1.5, -3.2, -0.5, 1.4], "optB88-vdW": [-0.69, 1.59, -4.1, -1.3, 0.8], "RPBE": [-0.52, 1.73, -5.6, -2.5, -0.3], "log10_prefactor": 12.7}, {"step": "CO* → CO(g)", "values": "as above"}]}, "the_precursor_alone": {"about": "One dose and purge of the precursor on the clean face at 400 °C, in rev-vdW-DF2's simulation.", "gases_given_off_less_taken_up_per_nm2": {"H2(g)": 23, "HCN(g)": 13, "CO(g)": 6.7, "Ru(Me-amd)2(CO)2(g)": -3.3}, "left_on_each_nm2": {"C2*": 6.0, "C*": 1.3, "CHC*": 0.058}, "one_of_its_routes": "Ru(Me-amd)2(CO)2(g) → Ru(s) + 4 HCN(g) + 2 CO(g) + 7 H2(g) + 2 C2*", "steps": [{"step": "Ru(Me-amd)2(CO)2(g) → Ru(Me-amd)2(CO)2*", "values": "as above"}, {"step": "Ru(Me-amd)2(CO)2* → Ru(Me-amd)2(CO)* + CO*", "values": "as above"}, {"step": "Ru(Me-amd)2(CO)* → Ru(Me-amd)2* + CO*", "values": "as above"}, {"step": "Ru(Me-amd)2* → Ru(CH3NC(CH3)NCH2)(Me-amd)* + H*", "values": "as above"}, {"step": "Ru(CH3NC(CH3)NCH2)(Me-amd)* → Ru(Me-amd)* + CH3NC(CH3)NCH2*", "values": "as above"}, {"step": "Ru(Me-amd)* → Ru(CH3NC(CH2)NCH3)* + H*", "rev-vdW-DF2": [-0.35, 0.37, 10.3, 10.8, 11.1], "r²SCAN+rVV10": [-0.39, 0.39, 10.1, 10.6, 11.0], "optB88-vdW": [0.43, 9.7, 10.3, 10.7], "RPBE": [-0.34, 0.39, 10.2, 10.7, 11.0], "log10_prefactor": 14.1}, {"step": "Ru(CH3NC(CH2)NCH3)* → Ru* + CH3NC(CH2)NCH3*", "rev-vdW-DF2": [-0.17, 0.76, 5.3, 6.7, 7.6], "r²SCAN+rVV10": [-0.16, 0.8, 4.8, 6.3, 7.3], "optB88-vdW": [-0.11, 0.8, 4.8, 6.3, 7.3], "RPBE": [-0.09, 0.89, 3.9, 5.5, 6.6], "log10_prefactor": 13.3}, {"step": "CH3NC(CH2)NCH3* → CH3NC(CH2)NCH2* + H*", "rev-vdW-DF2": [-0.21, 0.6, 7.8, 8.7, 9.3], "r²SCAN+rVV10": [-0.27, 0.56, 8.2, 9.0, 9.6], "optB88-vdW": [-0.15, 0.7, 6.7, 7.8, 8.6], "RPBE": [-0.12, 0.73, 6.5, 7.6, 8.4], "log10_prefactor": 14.0}, {"step": "CH3NC(CH2)NCH2* → CH3NC(CH2)NCH* + H*", "rev-vdW-DF2": [-0.29, 0.47, 9.6, 10.2, 10.7], "r²SCAN+rVV10": [-0.44, 0.42, 10.1, 10.6, 11.0], "optB88-vdW": [-0.18, 0.56, 8.6, 9.4, 10.0], "RPBE": [-0.23, 0.55, 8.6, 9.4, 10.0], "log10_prefactor": 14.3}, {"step": "CH3NC(CH3)NCH2* → CH3NC(CH3)NCH* + H*", "values": "as above"}, {"step": "CH3NC(CH2)NCH* → CH3NCCH2* + HCN*", "rev-vdW-DF2": [-0.98, 0.51, 8.6, 9.5, 10.1], "r²SCAN+rVV10": [-0.99, 0.63, 7.4, 8.5, 9.3], "optB88-vdW": [-0.99, 0.51, 8.7, 9.5, 10.2], "RPBE": [-0.98, 0.52, 8.6, 9.5, 10.1], "log10_prefactor": 14.0}, {"step": "CH3NC(CH3)NCH* → CH3CNCH3* + HCN*", "values": "as above"}, {"step": "CH3CNCH3* → CH3NCCH2* + H*", "values": "as above"}, {"step": "CH3NCCH2* → CH3NCCH* + H*", "times": "2", "values": "as above"}, {"step": "CH3NCCH* → CH2NCCH* + H*", "times": "2", "values": "as above"}, {"step": "CH2NCCH* → CHCNCH* + H*", "times": "2", "values": "as above"}, {"step": "CHCNCH* → CHNC* + CH*", "times": "2", "values": "as above"}, {"step": "CHNC* → CN* + CH*", "times": "2", "values": "as above"}, {"step": "CO* → CO(g)", "times": "2", "values": "as above"}, {"step": "CH* → C* + H*", "times": "2", "values": "as above"}, {"step": "CH* + C* → CHC*", "times": "2", "values": "as above"}, {"step": "CHC* → C2* + H*", "times": "2", "values": "as above"}, {"step": "CN* + H* → HCN*", "times": "2", "rev-vdW-DF2": [0.34, 0.84, 4.1, 5.6, 6.8], "r²SCAN+rVV10": [0.49, 0.92, 3.2, 5.0, 6.2], "optB88-vdW": [0.28, 0.84, 4.1, 5.7, 6.8], "RPBE": [0.34, 0.85, 4.0, 5.6, 6.7], "log10_prefactor": 13.0}, {"step": "HCN* → HCN(g)", "times": "4", "rev-vdW-DF2": [2.44, 2.44, -8.7, -4.2, -1.1], "r²SCAN+rVV10": [2.66, 2.66, -11.1, -6.2, -2.8], "optB88-vdW": [2.3, 2.3, -7.2, -3.0, 0.0], "RPBE": [1.6, 1.6, 0.3, 3.2, 5.2], "log10_prefactor": 17.2}, {"step": "2 H* → H2*, with no saddle by assumption", "times": "7", "note": "Many starts of H2* fell apart as they relaxed on the learned potential PET-MAD, so the simulation lets it split and rejoin with no saddle, beside any path that has one. DFT didn't test that.", "reaction_energy_eV": {"rev-vdW-DF2": 0.81, "r²SCAN+rVV10": 0.92, "optB88-vdW": 0.74, "RPBE": 0.74}}, {"step": "H2* → H2(g)", "times": "7", "rev-vdW-DF2": [0.53, 0.53, 9.0, 9.9, 10.5], "r²SCAN+rVV10": [0.68, 0.68, 7.4, 8.6, 9.4], "optB88-vdW": [0.47, 0.47, 9.6, 10.4, 10.9], "RPBE": [0.32, 0.32, 11.3, 11.8, 12.1], "log10_prefactor": 14.6}, {"step": "Ru* → Ru(s)", "values": "as above"}]}, "by_thermodynamics": {"about": "Each reactant's most favourable overall reaction by itself or with the film, whatever its rate, among the calculated solids and this network's gases, by rev-vdW-DF2's free energy at 300 °C.", "Ru(Me-amd)2(CO)2": {"reaction": "Ru(Me-amd)2(CO)2(g) → Ru(s) + 9/2 C(s) + CO2(g) + 2 N2(g) + 9/2 CH4(g)", "electronic energy, and free energy at 200, 300 and 400 °C with each gas at 1 bar, in eV": {"rev-vdW-DF2": [-3.36, -7.7, -8.5, -9.28], "r²SCAN+rVV10": [-3.4, -7.74, -8.54, -9.33], "optB88-vdW": [-3.38, -7.72, -8.52, -9.3], "RPBE": [-4.24, -8.58, -9.38, -10.17]}, "agreement": "The functionals agree on the sign at 300 °C, where they differ by up to 0.88 eV, or 10% of its mean size."}, "SiH4": {"reaction": "Ru(s) + SiH4(g) → RuSi(s) + 2 H2(g)", "electronic energy, and free energy at 200, 300 and 400 °C with each gas at 1 bar, in eV": {"rev-vdW-DF2": [-1.39, -1.91, -2.01, -2.11], "r²SCAN+rVV10": [-1.5, -2.02, -2.12, -2.22], "optB88-vdW": [-1.15, -1.67, -1.76, -1.87], "RPBE": [-1.21, -1.73, -1.83, -1.93]}, "agreement": "The functionals agree on the sign at 300 °C, where they differ by up to 0.36 eV, or 19% of its mean size."}}, "decomposition_in_the_gas": {"method": "Single points in Gaussian bases in our DFT code, on PBE0-D3(BJ) structures, for the single steps that a search with the learned potential OrbMol-v2 found likeliest. Saddles have transition-state theory's rates, and bonds that break without one a ceiling, from rejoining at every collision. The rates are for 10 Pa of the vapour in 100 Pa of N2, and are forward ones alone, so less is lost where the products rejoin. Surfaces, chains and routes of several steps aren't counted, and can be far faster. Against 5 measured rates of silanes' and aluminium alkyls' eliminations at high pressure, the rates were off by a mean factor of 18.1 in ωB97M-V, 19.8 in PBE0-D3(BJ) and 86.0 in r²SCAN-D4. As free-energy barriers, in ωB97M-V, 8 differences between them of over 0.2 eV (0.68 on average) were 29% off, and 100% had the right sign. So ωB97M-V missed our pass mark (tenfold, with differences under 50% off and 85% right in sign). No transition metal's rate was checked, nor the slowing at low pressure. These rates aren't in the simulation.", "Ru(Me-amd)2(CO)2": {"fastest_at_400_°C": "Ru(Me-amd)2(CO)2 → Ru(Me-amd)2(CO) + CO", "log10 of a ceiling on the calculated channels' forward rate per second at 200, 300 and 400 °C": {"ωB97M-V": [0.5, 3.6, 5.7], "PBE0-D3(BJ)": [-1.7, 1.6, 4.0], "r²SCAN-D4": [-1.7, 2.1, 3.8], "ωB97M(2)": [-1.5, 2.0, 4.4], "CCSD(T)": [-0.5, 2.7, 5.0]}}, "SiH4": {"fastest_at_400_°C": "SiH4 → SiH2 + H2", "doubts": ["This molecule is one of the check's. At 837 °C and high pressure, ωB97M-V's rate for single molecules is 7.4 times too slow."], "log10 of the calculated channels' forward rate per second at 200, 300 and 400 °C": {"ωB97M-V": [-13.9, -9.4, -6.3], "PBE0-D3(BJ)": [-14.8, -10.2, -6.9], "r²SCAN-D4": [-15.2, -10.5, -7.2], "ωB97M(2)": [-14.9, -10.2, -7.0], "CCSD(T)": [-14.4, -9.8, -6.7]}}}}, "simulated_growth": {"about": "Simulated every 25 °C. Growth is the metal's atoms a nm² in the last cycle, and counts from 0.15. It's unlimited, as in chemical vapour deposition, if it's over 30 or if a dose of the precursor by itself still deposits over a quarter as much after 200 to 1,900 s of it, on the shared steps, which lack any traps or routes that this cycle's add. That deposit may then still be changing, by tenfold or more. What one reactant deposits otherwise is named at about that share, and etching is a net loss of the metal. Such rates assume an endless supply of gas. Self-limited growth needn't be saturated, since the cycle may clear the residues that stop a reactant by itself. A window is where growth is self-limited, the metal's share of the deposit is within 9 at.% of the film's, the precursor doesn't go on depositing with its residues, and no foreign solid is named. One is named only if it's favoured at the end of every dose (in unlimited growth, of the precursor's), among the elements and the incomplete set of compounds, nearly all binary, that were calculated. The face also has to hold over one atom a nm² of each of its foreign elements, even if only in whole ligands, so a solid may be favoured within a window too. Of several, the one that gains most for each of its atoms is named, though another may be more stable. All four functionals put every checked deposition from a halide, a carbonyl or RuO4 too far uphill, by about half of its enthalpy's mean size, so a lack of growth, or etching, may be false even where they agree.", "doubt": "As the precursor lands, a ligand already lets go of much of its hold on the metal, so its binding includes that, and its first barriers aren't those of the whole molecule. Whether a search finds such a form is partly chance, and can make similar precursors' binding differ by over 2 eV. The precursor's carbon has no sink in the model's main runs, so any that stays shuts the face, and limits the growth by assumption. A lack of deposition by the precursor alone, or a window's upper end, is therefore no sign that it's stable. In the other limit, if its carbon can also become graphite with no barrier, which may be too easy, the precursor alone first goes on depositing at 125 °C in rev-vdW-DF2. Only bare C atoms and chains become graphite, so any other fragments can jam the face, and delay that by over 100 K.", "rev-vdW-DF2": {"outcomes": {"50 to 650 °C": "no growth of Ru, with solid Si favoured"}, "°C": [100, 150, 200, 250, 300, 350, 400], "Ru in a cycle": [0.0089, 0, 0, 0, 0, 0, 0], "Ru from the precursor alone, with no sink for its carbon": [0.015, 0, 0, 0, 0, 0, 0], "Ru from the precursor alone, if its residues can form solids, and its carbon graphite, with no barrier": [0.049, 1.7, 23, 120, 560, 2300, 7700], "C left in broken ligands by its first dose": [8.9, 9.7, 14, 15, 15, 14, 13], "at_400_°C_where_the_cycles_give_no_growth": {"left_on_each_nm2": {"Si*": 20, "C2*": 6.7, "C*": 0.81}, "most_limiting_step": "The face is still slowly filling with C, of which the doses remove less than they bring."}}, "r²SCAN+rVV10": {"outcomes": {"50 to 650 °C": "no growth of Ru, with solid Si favoured"}, "°C": [100, 150, 200, 250, 300, 350, 400], "Ru in a cycle": [0, 0.01, 0, 0, 0, 0, 0], "Ru from the precursor alone, with no sink for its carbon": [0, 0.011, 0, 0, 0, 0, 0], "Ru from the precursor alone, if its residues can form solids, and its carbon graphite, with no barrier": [0, 0.053, 2.1, 27, 94, 240, 2000], "still_changing_in_the_last_cycle": "175 °C", "C left in broken ligands by its first dose": [8.9, 8.8, 11, 14, 15, 15, 14], "at_400_°C_where_the_cycles_give_no_growth": {"left_on_each_nm2": {"Si*": 20, "C2*": 7.1, "C*": 0.49}, "most_limiting_step": "The face is still slowly filling with C, of which the doses remove less than they bring."}}, "optB88-vdW": {"outcomes": {"50 to 650 °C": "no growth of Ru, with solid Si favoured"}, "°C": [100, 150, 200, 250, 300, 350, 400], "Ru in a cycle": [0, 0, 0, 0, 0, 0, 0], "Ru from the precursor alone, with no sink for its carbon": [0.012, 0, 0, 0, 0, 0, 0], "Ru from the precursor alone, if its residues can form solids, and its carbon graphite, with no barrier": [0.063, 2.7, 32, 400, 3200, 17000, 55000], "C left in broken ligands by its first dose": [9.2, 11, 15, 15, 15, 14, 14], "at_400_°C_where_the_cycles_give_no_growth": {"left_on_each_nm2": {"Si*": 20, "C2*": 7.0, "C*": 0.56}, "most_limiting_step": "The face is still slowly filling with C, of which the doses remove less than they bring."}}, "RPBE": {"outcomes": {"50 to 650 °C": "no growth of Ru, with solid Si favoured"}, "°C": [100, 150, 200, 250, 300, 350, 400], "Ru in a cycle": [0, 0, 0, 0, 0, 0, 0], "Ru from the precursor alone, with no sink for its carbon": [0, 0.0063, 0, 0, 0, 0, 0], "Ru from the precursor alone, if its residues can form solids, and its carbon graphite, with no barrier": [0, 0.0067, 0, 0, 0, 0, 0], "C left in broken ligands by its first dose": [4.0, 4.0, 4.7, 4.1, 3.3, 2.6, 1.8], "at_400_°C_where_the_cycles_give_no_growth": {"left_on_each_nm2": {"Si*": 20, "C*": 2.8, "N*": 0.24}, "most_limiting_step": "The face is still slowly filling with C, of which the doses remove less than they bring."}}, "rev-vdW-DF2, if every adsorbate crowds every other": {"50 to 650 °C": "no growth of Ru, with solid Ru2Si3 favoured"}}, "one_simulated_cycle": {"about": "Cycle 100 of rev-vdW-DF2's simulation at 400 °C, on each nm². Only the largest amounts are given.", "doses": [{"dose": "Ru(Me-amd)2(CO)2", "gases_given_off_less_taken_up": {}, "left_after_its_purge": {"Si*": 20, "C2*": 6.7, "C*": 0.81}}, {"dose": "SiH4", "gases_given_off_less_taken_up": {}, "left_after_its_purge": {"Si*": 20, "C2*": 6.7, "C*": 0.81}}]}, "simulated_window_up_to_400_°C": {"rev-vdW-DF2": "none", "r²SCAN+rVV10": "none", "optB88-vdW": "none", "RPBE": "none", "agreement": "No functional has one.", "rev-vdW-DF2, if every adsorbate crowds every other": "none"}}